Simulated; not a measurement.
{"material": "Pm-3m RuAl(100) on R-3m Ti₈C₅(01-12)", "family": "joints between two conductors", "design": {"substrate": "Ti8C5", "film": "RuAl", "fit": 1}, "method": "One abrupt interface between two stoichiometric slabs in vacuum, at 0 K, with the film strained to the substrate. Indices are on the axes of each space group's standard setting. Each crystal was relaxed beforehand in r²SCAN+rVV10 in VASP. The learned potential PET-MAD ranked its faces and endings, and with D3 chose the arrangement, and but for magnetic metals and some other magnets set the film's thinning and inner displacements and each slab's far face, which DFT holds as they are. r²SCAN+rVV10 in our DFT code (PAW, 480 eV, dipole correction) relaxed up to 6 Å on each side of the interface, and the same atoms of each slab alone, for up to three pairs of endings. The values are those of the pair with the highest work of separation less the cost of its two cuts, which is the potential's less what the bare slabs gain in DFT.", "check_against_measurements": {"summary": "The works were compared with published values for 30 pairs. The 6 pairs of solid elements, whose values rest on estimated surface energies, were 0.27 J/m² off (root mean square), but the 24 of a metal on a carbide, nitride or boride, mostly measured as liquid drops and then raised by 28% (the median by which the solid metals' calculated surface energies exceed their liquids' measured surface tensions), were 1.3 J/m² too high on average, and their differences hardly beat predicting none (1.15 against 1.26 J/m²). The work functions of 41 faces, nearly all of elements, were 0.31 eV off, and 0.11 eV too low on average. Works between other compounds, and the distance, are unchecked. About a fifth of the library was added after this comparison: most of its magnets, ordered alloys and semimetals, every crystal of over 24 atoms, and those with Pr, Nd or a noble gas.", "properties": {"work of separation": {"bar": "missed, with an error in a change of 1.18 J/m², against a bar of 0.45 and 1.44 for predicting no change", "least_change_taken_as_resolved": "1.45 J/m²"}, "contact potential": {"bar": "missed, with an error in a change of 0.41 eV, against a bar of 0.30 and 0.82 for predicting no change", "least_change_taken_as_resolved": "0.45 eV"}}}, "warnings": ["Nothing tests how far the two crystals would react in time, or whether this interface could be grown. Other faces, endings or oxygen contents can give very different values."], "substrate": {"formula": "Ti8C5", "space_group": "R-3m", "lattice_lengths_A": [6.117, 6.117, 14.826], "face": "(01-12)", "cells_in_the_ending": 1, "outer_planes_before_relaxing": "Ti₄C₂, Ti₄C₃ at 2.2 Å", "on_the_relaxed_bare_face": "each element's outermost atom lies at a depth of 0.0 Å for C and 0.1 Å for Ti", "bare_work_function_eV": 3.7}, "film": {"formula": "RuAl", "space_group": "Pm-3m", "lattice_lengths_A": [2.979, 2.979, 2.979], "face": "(100)", "cells_in_the_ending": 1, "outer_planes_before_relaxing": "Ru, Al at 1.5 Å, Ru at 3.0 Å", "on_the_relaxed_bare_face": "each element's outermost atom lies at a depth of 0.0 Å for Ru and 1.5 Å for Al", "note": "The lattice lengths are the unstrained crystal's, and the bare levels the strained film's.", "bare_work_function_eV": 4.59}, "fit": "4 cells of RuAl(100) on 1 of Ti₈C₅(01-12), with [001] along [01-1-1], in 37.2 Å² and 71 atoms; the film is strained by +2.7% and +2.0% in the plane and −1.8% along its normal", "values": {"work_of_separation_J_per_m2": 6.48, "shortest_distance_across_A": 1.98, "contact_potential_eV": 0.89}, "standard_errors": {}, "definitions": {"work_of_separation_J_per_m2": "The energy to part the interface into two relaxed slabs, with the film still strained.", "shortest_distance_across_A": "The shortest distance between an atom of the substrate and one of the film.", "contact_potential_eV": "The film's work function less the substrate's, on the bare faces that join."}, "search": ["the learned potential PET-MAD, with D3's dispersion, relaxed 32 placings of 4 pairs of endings, and has a work of separation of 6.91 J/m² for this one", "Ti₈C₅ ends, before relaxing and in one cell of its face, in Ti₄C₂, Ti₄C₃ at 2.2 Å", "RuAl ends, before relaxing and in one cell of its face, in Ru, Al at 1.5 Å, Ru at 3.0 Å"], "other_endings": ["in the same DFT with Ti₈C₅ ending in Ti₄C₃, Ti₄C₂ at 2.2 Å, which ranks 0.30 J/m² behind: contact potential +0.54 eV and work of separation 6.19 J/m², with a bare work function of 4.05 eV for Ti₈C₅ and Ru–C nearest across (its joined cell's furthest atom, of Ru, moved 0.16 Å)"], "bonding": "shortest distance across 1.98 Å (Ru–C, the film's atom first); contacts within 1.17 times their covalent radii and 0.7 Å of both atoms' shortest: Ru–C 5.4 per nm² at 1.98 Å, Ru–Ti 21.5 per nm² at 2.57–2.69 Å, Al–Ti 10.8 per nm² at 2.99–3.16 Å", "structure": {"cell_A": [[6.074, 0.0, 0.0], [0.0, 6.117, 0.0], [0.0, 0.0, 35.84]], "symbols": "Ti Ti C C C Ti Ti Ti Ti C C Ti Ti Ti Ti C C C Ti Ti Ti Ti C C Ti Ti Ti Ti C C C Ti Ti Ti Ti C C Ti Ti Al Ru Al Ru Al Ru Al Ru Al Ru Al Ru Al Ru Al Ru Al Ru Al Ru Al Ru Al Ru Al Ru Al Ru Al Ru Al Ru", "substrate_atoms": 39, "positions_from_the_learned_potential_A": [[4.51, 4.53, 6.83], [4.51, 1.59, 6.83], [2.96, 3.06, 6.68], [5.95, 6.11, 6.68], [5.96, 3.06, 6.75], [1.36, 1.58, 6.84], [1.36, 4.53, 6.84], [6.04, 3.06, 8.9], [2.87, 3.06, 8.91], [1.42, 1.53, 8.89], [1.42, 4.59, 8.89], [6.05, 6.12, 8.91], [2.86, 6.12, 8.92], [1.48, 1.48, 10.99], [1.48, 4.63, 10.99], [5.99, 6.12, 11.04], [2.96, 3.06, 11.03], [2.96, 6.12, 11.04], [4.43, 4.63, 11.1], [4.43, 1.49, 11.1], [3.04, 6.12, 13.14], [5.91, 6.12, 13.18], [4.49, 4.59, 13.19], [4.49, 1.53, 13.19], [3.06, 3.06, 13.19], [5.93, 3.06, 13.23], [4.54, 4.54, 15.3], [4.54, 1.58, 15.29], [3.0, 3.06, 15.33], [6.0, 6.12, 15.34], [6.0, 3.06, 15.33], [1.42, 1.58, 15.34], [1.42, 4.54, 15.34], [0.03, 3.06, 17.51], [2.94, 3.06, 17.46], [1.51, 1.51, 17.29], [1.5, 4.6, 17.29], [0.04, 6.12, 17.46], [2.99, 0.0, 17.64], [6.05, 3.06, 29.16], [4.53, 4.58, 27.96], [6.05, 3.06, 26.39], [4.53, 4.59, 24.98], [6.05, 3.06, 23.51], [4.53, 4.59, 22.05], [5.99, 3.06, 20.62], [4.54, 4.58, 18.98], [3.01, 3.06, 29.16], [1.49, 4.58, 27.96], [3.01, 3.06, 26.39], [1.49, 4.59, 24.98], [3.02, 3.06, 23.51], [1.49, 4.59, 22.07], [3.07, 3.06, 20.61], [1.5, 4.58, 19.27], [6.05, 6.12, 29.16], [4.53, 1.53, 27.96], [6.05, 6.12, 26.39], [4.53, 1.53, 24.98], [6.05, 6.12, 23.51], [4.53, 1.53, 22.05], [5.99, 0.0, 20.61], [4.54, 1.53, 18.98], [3.01, 6.12, 29.16], [1.49, 1.53, 27.96], [3.01, 6.12, 26.39], [1.49, 1.53, 24.98], [3.02, 6.12, 23.52], [1.49, 1.53, 22.07], [3.07, 6.12, 20.63], [1.5, 1.53, 19.28]], "relaxed_positions_A": [[4.51, 4.53, 6.83], [4.51, 1.59, 6.83], [2.96, 3.06, 6.68], [5.95, 6.11, 6.68], [5.96, 3.06, 6.75], [1.36, 1.58, 6.84], [1.36, 4.53, 6.84], [6.04, 3.06, 8.9], [2.87, 3.06, 8.91], [1.42, 1.53, 8.89], [1.42, 4.59, 8.89], [6.05, 6.12, 8.91], [2.86, 6.12, 8.92], [1.48, 1.48, 10.99], [1.48, 4.63, 10.99], [5.99, 6.12, 11.04], [2.96, 3.06, 11.03], [2.96, 6.12, 11.04], [4.43, 4.63, 11.1], [4.43, 1.49, 11.1], [3.04, 6.12, 13.14], [5.93, 6.12, 13.19], [4.49, 4.59, 13.2], [4.49, 1.53, 13.2], [3.05, 3.06, 13.19], [5.93, 3.06, 13.22], [4.54, 4.55, 15.3], [4.54, 1.57, 15.3], [3.0, 3.06, 15.32], [6.01, 6.12, 15.33], [6.01, 3.06, 15.33], [1.43, 1.58, 15.36], [1.43, 4.54, 15.36], [0.04, 3.06, 17.54], [2.97, 3.06, 17.48], [1.53, 1.51, 17.32], [1.53, 4.6, 17.32], [0.06, 6.12, 17.49], [3.01, -0.0, 17.68], [6.07, 3.06, 29.22], [4.55, 4.59, 28.02], [6.07, 3.06, 26.45], [4.55, 4.59, 25.04], [6.06, 3.06, 23.57], [4.55, 4.59, 22.1], [6.0, 3.06, 20.65], [4.56, 4.58, 19.03], [3.03, 3.06, 29.22], [1.51, 4.59, 28.02], [3.03, 3.06, 26.45], [1.51, 4.59, 25.04], [3.04, 3.06, 23.57], [1.51, 4.59, 22.1], [3.11, 3.06, 20.64], [1.52, 4.58, 19.3], [6.07, 6.12, 29.22], [4.55, 1.53, 28.02], [6.07, 6.12, 26.45], [4.55, 1.53, 25.04], [6.06, 6.12, 23.57], [4.55, 1.53, 22.1], [6.0, -0.0, 20.64], [4.56, 1.53, 19.03], [3.03, 6.12, 29.22], [1.51, 1.53, 28.02], [3.03, 6.12, 26.45], [1.51, 1.53, 25.04], [3.04, 6.12, 23.57], [1.51, 1.53, 22.1], [3.11, 6.12, 20.66], [1.52, 1.53, 19.3]], "largest_force_eV_per_A": 0.012}, "run_times": ["structure search with the learned potential PET-MAD and D3 (71 atoms): 159 s on 16 vCPUs (AMD EPYC).", "r²SCAN+rVV10 relaxation of a slab in our DFT code, 5 runs (32 to 71 atoms): 71 to 266 s each on 16 vCPUs (Intel Xeon).", "r²SCAN+rVV10 single point of a slab in our DFT code, 5 runs (32 to 71 atoms): 58 to 218 s each on 16 vCPUs (Intel Xeon)."]}